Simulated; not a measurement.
{"formula": "CuIBr", "space_group": "P2_1/c", "property": "relaxed structure and formation energy", "method": {"name": "r²SCAN+U+rVV10 (U = 3 eV on Cu)", "program": "dft", "known_error": "On oxides, oxysalts and halides of mono- and divalent Cu in our tests, each left out of the fit of its elements' energies, it missed measured formation enthalpies by 0.02 eV per atom on average. Its competing phases and elements may have used any of our builds. Put on one zero, their energies agreed within 0.13 meV per atom in nine of ten, but about one magnetic run in fifty ended in another state."}, "notes": ["A learned potential took the relaxation's first steps, and DFT finished it. No distortion of lower symmetry was looked for, except any that an order of spins or orbitals brings, so the crystal may be unstable against one.", "The values with spin–orbit coupling rest on a further run, with no atom moved. All the others leave it out.", "The hull is built from a list of measured and predicted phases of these elements, in the same method. Most of those were relaxed by a learned potential and then loosely by DFT, which in a few left the potential's cell as it was.", "The energies of the metals with a U, and of O₂, F₂ and Cl₂, each have a shift that is fitted to measured formation enthalpies.", "The states at the Fermi level are averaged over about 0.1 eV.", "The formation energy is relative to Cu's fitted energy, solid I₂ and solid Br₂.", "Our list of phases has no other structure of this formula, so none was compared."], "caution": "Some of these results are doubtful; see the notes after them.", "structure": {"cell": {"a": 7.253, "b": 6.157, "c": 7.879, "beta": 94.76}, "sites": [["Cu", "4e", 0.143, 0.1061, 0.1565], ["I", "4e", 0.4883, 0.1141, 0.237], ["Br", "4e", 0.0124, 0.7545, 0.6043]], "relaxed_in": "r²SCAN+U+rVV10 (U = 3 eV on Cu)", "before_relaxation": {"source": "a calculated one from the Alexandria database", "space_group": "P2_1/c", "cell": {"a": 7.723, "b": 6.36, "c": 7.995, "beta": 101.85}, "sites": [["Cu", "4e", 0.148, 0.112, 0.1664], ["I", "4e", 0.4824, 0.1201, 0.2455], ["Br", "4e", 0.004, 0.7396, 0.6183]]}}, "values": {"formation_energy_eV_per_atom": -0.297, "energy_above_hull_meV_per_atom": 58, "band_gap_eV": 0.0, "states_at_fermi_level_per_eV_per_atom": 0.64, "unenhanced_sommerfeld_coefficient_mJ_per_K2_per_mol_of_atoms": 1.52, "density_g_per_cm3": 5.12, "volume_Å3_per_atom": 29.22, "magnetic_order": "none", "formation_energy_with_spin_orbit_eV_per_atom": -0.297, "band_gap_with_spin_orbit_eV": 0.0, "states_at_fermi_level_with_spin_orbit_per_eV_per_atom": 0.67, "dimensions_of_bonding": 3, "is_polar": false, "nearest_neighbours_Å": {"Cu–Br": 2.43, "Cu–I": 2.53}, "neighbours": {"Cu": "3 Br (1 at 2.43 and 2 at 2.44 Å) and 1 I at 2.53 Å [CuBr₃I tetrahedron, angles 93 to 126°]", "I": "1 Cu at 2.53 Å and 2 I at 3.09 Å", "Br": "3 Cu (1 at 2.43 and 2 at 2.44 Å)"}, "shortest_distances_of_other_pairs_Å": {"Cu–Cu": 3.35}, "lowest_mixture_of_other_formulas": [{"formula": "CuBr2", "space_group": "C2/m", "share_of_atoms": 0.5, "formation_energy_eV_per_atom": -0.451, "structure_is_from": "the Materials Project"}, {"formula": "Cu4I5", "space_group": "I-4", "share_of_atoms": 0.375, "formation_energy_eV_per_atom": -0.343, "structure_is_from": "OQMD"}, {"formula": "I2", "share_of_atoms": 0.125}], "energy_above_that_mixture_meV_per_atom": 58}, "notes_on_the_results": {"notes": ["Through its 1 I and 3 Br, Cu shares an edge with 1 Cu, and corners with 4 Cu (Cu–Br–Cu 113 to 125°).", "No lower state came from starting with parallel or opposed spins.", "Occupations of the d shells' natural orbitals, out of 1 for each spin, with U = 3 eV on Cu: Cu, 1.00, 0.99 × 2, 0.97, 0.96 in both spins.", "The crystal comes out as a metal with its U, which suits insulators: a U favours moments, and an order of charges or orbitals that would open a gap can be missed."]}, "run_times": {"relaxation_and_ground_state": ["The learned potential PET-MAD, first guess at the structure, which DFT may not use (12 atoms): 13 s on 4 vCPUs (Intel Xeon).", "r²SCAN+U+rVV10 single point, 2 runs (12 atoms): 12 s (24 k-points, spin-polarised) and 14 s (80 k-points, light settings) on 4 vCPUs.", "r²SCAN+U+rVV10 single point, 15 runs: from 4 s (12 atoms, 96 k-points, light settings) to 38 s (24 atoms, 48 k-points, spin-polarised, light settings) on 16 vCPUs, summing to 4.1 min.", "r²SCAN+U+rVV10 relaxation, 3 runs (12 atoms): from 6 s (120 k-points, 2 steps) to 53 s (120 k-points, 9 steps) on 16 vCPUs, summing to 1.7 min.", "r²SCAN+U+rVV10 single point with band energies (12 atoms, 252 k-points, bands at 191 k-points): 13 s on 16 vCPUs (AMD EPYC).", "r²SCAN+U+rVV10 single point with density of states (12 atoms, 54 k-points, 432-point k-mesh for the density of states): 6 s on 16 vCPUs (AMD EPYC).", "r²SCAN+U+rVV10+SOC single point with density of states (12 atoms, 54 k-points, 432-point k-mesh for the density of states): 67 s on 16 vCPUs (Intel Xeon).", "Together these used 2.0 vCPU-hours."]}}